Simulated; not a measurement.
{"material": "amorphous SiO₂/largely crystalline HfO₂ with an oxide layer of 75% Ho and 25% Ce", "family": "dipole layers between amorphous silica and largely crystalline hafnia", "design": {"dopant": "Ho", "codopant": "Ce", "share": 25}, "added_cations_1e14_per_cm2": {"Ce": 1.81, "Ho": 5.44}, "method": "Learned potentials made this structure. NEP89 quenched the two films, and PET-MAD relaxed them, and then, with every mass set to 25 u, melted the middle of the stack at 5000 K, held it at 3200 K for 4.5 ps, cooled it to 1400 K in 9 ps and then to 100 K, and relaxed it. r²SCAN in our DFT code at 500 eV (PAW, Γ point, dipole correction) then relaxed it for up to 12 steps, towards 0.12 eV/Å. Atoms tagged 0 stayed where the potentials put them, and those tagged 2 moved as one body. The undoped stacks' and crystalline oxides' values were calculated beforehand in our DFT code, with the same PAW files. A threshold shift is the vacuum step of a blank, which is the same stack with a layer of HfO₂, less this stack's. The learned potential is poor for open 4f shells, so it melted Y in place of Ho, and only the DFT relaxation tells the two apart. There Ho is trivalent, with its 4f electrons held in the core, so their levels are left out of the gap.", "check_against_measurements": "This method missed its check: for six elements, differences between mean shifts were 0.32 V off, where 0.25 was allowed and predicting no change gives 0.44. That supports a large change's direction, and not its size. The other quantities are unchecked. No measured shift was compared for Ce. No measured shift was compared for Ho.", "limits": "There is no silicon channel, gate metal or fixed charge, and the layer was put at the interface by hand. The potentials have no explicit long-range electrostatics. PET-MAD's energies favour large dipoles more than r²SCAN's do, so it probably exaggerates differences between layers. The slab's free faces can set its gap. The melt's height is fixed by an assumed volume for each oxide, which the added thickness mostly repeats.", "note": "This is one small glass. Its step scatters from glass to glass by 0.6 to 1.2 V, depending on the layer, so only the mean of many is a prediction. A state's shares are as our DFT code divides it among the atoms, and another division would give other shares.", "caution": "Some of these results are doubtful; see the notes after them.", "zero_of_the_shifts": "The blank only adds HfO₂ to HfO₂, which should shift nothing, yet its vacuum step lies 0.26 ± 0.05 V from that of the stack with no layer, for an unknown cause. So the zero of these shifts is unsure by about that much, and those from the blank were mostly more negative than the measured ones.", "threshold_shift_of_all_cells_V": {"mean": -0.411, "standard_error": 0.067, "cells": 126, "mean_from_the_stack_with_no_layer": -0.133}, "r2SCAN": {"vacuum_step_hafnia_less_silica_eV": -2.531, "slab_gap_eV": 0.417, "highest_filled_state_shares": {"Si": 0.02, "O": 0.95, "Hf": 0.0, "Ho": 0.03, "Ce": 0.01}, "lowest_empty_state_shares": {"Si": 0.0, "O": 0.04, "Hf": 0.0, "Ho": 0.0, "Ce": 0.95}, "threshold_shift_V": 0.51, "largest_force_left_eV_per_angstrom": 0.108, "dopants": {"Ce": {"effective_coordination_number": 6.24, "oxygen_bond_angstrom": 2.353, "share_of_its_oxygens_on_Si": 0.46, "share_of_its_oxygens_on_Hf": 0.54}, "Ho": {"effective_coordination_number": 5.64, "oxygen_bond_angstrom": 2.249, "share_of_its_oxygens_on_Si": 0.33, "share_of_its_oxygens_on_Hf": 0.67}}, "Si_O_Si_bridges": 40, "oxygens_on_one_Si": 16, "O_O_bonds": 0}, "structure_from_the_learned_potentials": {"cell_angstrom": [10.5, 10.5, 29.0], "elements": "Si O O Si O O Si O O O O O O O O O O O Si Si O Si O O O O Si Si O O Si O O Si Si O Si O Si Si O O O O Si Si O O O O O O O Si Si O O O Si Si Si O O Si O O O Si O O O Si O Hf Hf O Hf O O O Hf O O Hf O O O O O O Hf Hf Hf O O O O Hf O Hf Hf O O Hf Hf O O Hf O Hf Hf O Hf O Hf O Hf O O O O O Hf O O Hf O O O Hf O O O O O O O O O O O Hf O Hf O Ho Ce O Ce O O Ho O O O Ho Ho O O O Ho O O O Ho", "tags": "110110010111001001101111011001000100010100000111100100100011011010001010111222122112212221121211222211121221122221121111221122121121211221221112111111111111111111111", "positions_angstrom": [[5.476, 10.122, 10.797], [3.141, 6.631, 9.73], [6.627, 9.704, 5.278], [1.85, 0.707, 13.783], [0.237, 6.191, 13.94], [6.718, 4.893, 7.472], [4.509, 2.993, 8.185], [5.849, 3.009, 9.107], [7.6, 8.615, 7.57], [3.326, 0.798, 13.149], [6.402, 6.076, 11.65], [6.761, 9.762, 9.855], [5.556, 5.339, 5.135], [1.045, 4.351, 5.795], [4.177, 9.855, 9.764], [8.348, 3.036, 8.135], [1.243, 9.675, 5.409], [7.745, 4.696, 9.966], [0.638, 2.941, 12.22], [0.204, 8.68, 6.185], [5.306, 9.131, 12.034], [5.959, 5.138, 12.853], [3.683, 6.887, 15.294], [1.301, 8.514, 10.263], [4.457, 6.346, 7.254], [1.66, 9.595, 14.031], [2.111, 7.202, 10.894], [7.862, 9.688, 6.355], [9.864, 2.401, 6.098], [0.129, 2.758, 10.68], [4.021, 10.445, 8.295], [7.293, 3.114, 5.687], [2.915, 6.08, 5.162], [1.127, 2.155, 9.536], [3.371, 5.82, 8.317], [4.822, 3.277, 6.605], [7.117, 3.914, 8.716], [5.486, 1.156, 11.223], [1.555, 5.878, 6.051], [7.748, 6.094, 10.774], [3.652, 4.265, 8.734], [3.831, 10.454, 5.174], [1.917, 5.953, 7.632], [3.85, 1.557, 8.384], [6.113, 4.17, 6.133], [6.023, 10.391, 15.873], [7.701, 7.272, 9.717], [0.642, 1.469, 12.96], [9.884, 5.713, 18.233], [1.891, 1.73, 6.027], [5.171, 9.845, 7.313], [2.518, 2.27, 10.318], [8.015, 0.734, 6.843], [0.844, 2.901, 6.532], [10.314, 5.662, 12.43], [9.223, 9.119, 5.677], [2.683, 10.059, 7.459], [0.941, 3.118, 8.145], [0.352, 9.478, 9.312], [7.844, 8.789, 9.2], [2.395, 0.167, 5.972], [6.119, 6.009, 14.234], [1.746, 1.269, 15.32], [8.362, 2.306, 6.664], [0.995, 6.046, 11.36], [4.749, 7.971, 5.255], [0.517, 7.113, 5.794], [4.431, 6.442, 5.64], [9.287, 9.337, 9.728], [0.293, 8.938, 7.792], [0.749, 0.564, 9.288], [5.069, 9.499, 5.714], [1.629, 4.414, 15.849], [3.778, 0.286, 18.229], [10.421, 5.786, 15.906], [3.59, 9.16, 22.046], [4.707, 7.411, 22.335], [6.072, 0.408, 23.807], [6.945, 4.365, 16.513], [3.588, 5.665, 22.046], [4.705, 0.41, 22.332], [10.151, 0.433, 20.114], [4.644, 3.949, 20.228], [7.371, 9.154, 23.435], [3.59, 2.162, 22.044], [9.856, 0.658, 16.314], [8.84, 5.657, 22.047], [6.116, 2.154, 21.849], [8.515, 0.404, 23.857], [2.253, 5.26, 18.488], [5.944, 2.374, 19.713], [2.122, 9.158, 23.439], [0.513, 2.42, 16.4], [3.266, 3.912, 23.858], [2.896, 7.405, 12.315], [0.058, 3.896, 20.199], [8.515, 3.903, 23.856], [4.705, 3.913, 22.332], [8.52, 7.406, 23.863], [7.367, 2.153, 23.433], [1.06, 9.288, 19.635], [4.425, 4.699, 12.551], [2.188, 9.546, 17.707], [2.119, 2.16, 23.434], [0.845, 5.782, 19.71], [0.823, 3.911, 23.808], [8.842, 9.154, 22.046], [8.901, 7.57, 18.406], [2.064, 3.59, 12.74], [9.959, 7.406, 22.338], [9.955, 3.905, 22.333], [0.87, 9.149, 21.855], [7.37, 5.655, 23.435], [7.968, 9.317, 19.309], [6.06, 8.956, 19.687], [3.271, 7.413, 23.865], [0.873, 2.039, 19.702], [2.026, 7.563, 19.619], [4.948, 7.367, 20.307], [5.166, 0.347, 20.036], [6.118, 9.152, 21.851], [6.078, 7.406, 23.809], [6.226, 3.198, 15.081], [2.265, 0.452, 19.822], [6.073, 3.909, 23.807], [2.119, 5.661, 23.438], [1.07, 7.286, 16.503], [0.866, 2.154, 21.85], [4.635, 2.203, 18.233], [8.743, 0.351, 18.054], [6.117, 5.656, 21.85], [4.353, 3.748, 15.261], [0.868, 5.654, 21.853], [4.796, 5.773, 17.789], [4.698, 8.938, 18.238], [3.266, 0.412, 23.857], [8.839, 2.153, 22.043], [6.992, 7.018, 18.71], [0.828, 7.405, 23.814], [0.824, 0.41, 23.808], [7.092, 4.18, 19.632], [5.689, 5.61, 19.623], [10.032, 7.452, 20.167], [9.956, 0.405, 22.333], [9.64, 3.867, 16.098], [0.779, 9.481, 16.038], [2.867, 5.351, 14.0], [10.141, 9.174, 18.059], [6.281, 6.802, 16.11], [7.488, 1.82, 18.619], [9.966, 2.189, 18.226], [3.046, 7.31, 17.629], [6.495, 1.248, 15.087], [5.8, 8.933, 15.125], [10.068, 4.071, 12.714], [3.465, 3.87, 17.302], [8.501, 3.861, 18.04], [7.195, 10.103, 16.981], [8.636, 7.008, 16.386], [4.515, 0.276, 16.381], [3.969, 2.482, 11.8], [8.952, 6.272, 11.838], [6.695, 3.74, 13.231], [1.934, 2.32, 17.914], [3.949, 8.938, 13.56]]}, "structure_after_r2SCAN": {"cell_angstrom": [10.5, 10.5, 29.0], "elements": "Si O O Si O O Si O O O O O O O O O O O Si Si O Si O O O O Si Si O O Si O O Si Si O Si O Si Si O O O O Si Si O O O O O O O Si Si O O O Si Si Si O O Si O O O Si O O O Si O Hf Hf O Hf O O O Hf O O Hf O O O O O O Hf Hf Hf O O O O Hf O Hf Hf O O Hf Hf O O Hf O Hf Hf O Hf O Hf O Hf O O O O O Hf O O Hf O O O Hf O O O O O O O O O O O Hf O Hf O Ho Ce O Ce O O Ho O O O Ho Ho O O O Ho O O O Ho", "tags": "110110010111001001101111011001000100010100000111100100100011011010001010111222122112212221121211222211121221122221121111221122121121211221221112111111111111111111111", "positions_angstrom": [[5.32, 10.136, 10.846], [3.056, 6.633, 9.735], [6.627, 9.704, 5.278], [1.42, 0.868, 13.657], [-0.099, 6.393, 13.749], [6.718, 4.893, 7.472], [4.509, 2.993, 8.185], [5.85, 3.009, 9.104], [7.6, 8.615, 7.57], [2.944, 0.954, 13.144], [6.109, 6.028, 11.44], [6.663, 9.787, 9.956], [5.556, 5.339, 5.135], [1.045, 4.351, 5.795], [4.099, 9.823, 9.752], [8.348, 3.036, 8.135], [1.243, 9.675, 5.409], [7.734, 4.713, 9.96], [0.327, 3.077, 12.065], [0.204, 8.68, 6.185], [5.031, 9.186, 12.099], [5.486, 5.27, 12.674], [3.217, 7.269, 15.161], [1.195, 8.568, 10.243], [4.457, 6.346, 7.254], [1.212, 9.767, 13.902], [1.951, 7.226, 10.796], [7.862, 9.688, 6.355], [9.864, 2.401, 6.098], [-0.06, 2.906, 10.511], [4.021, 10.445, 8.295], [7.293, 3.114, 5.687], [2.915, 6.08, 5.162], [0.977, 2.158, 9.498], [3.371, 5.82, 8.317], [4.822, 3.277, 6.605], [7.117, 3.914, 8.716], [5.262, 1.182, 11.253], [1.555, 5.878, 6.051], [7.511, 6.132, 10.672], [3.652, 4.265, 8.734], [3.831, 10.454, 5.174], [1.917, 5.953, 7.632], [3.85, 1.557, 8.384], [6.113, 4.17, 6.133], [5.288, 10.715, 15.813], [7.41, 7.291, 9.618], [0.268, 1.584, 12.736], [9.226, 6.139, 17.924], [1.891, 1.73, 6.027], [5.171, 9.845, 7.313], [2.34, 2.196, 10.32], [8.015, 0.734, 6.843], [0.844, 2.901, 6.532], [10.025, 5.803, 12.266], [9.223, 9.119, 5.677], [2.683, 10.059, 7.459], [0.941, 3.118, 8.145], [0.216, 9.495, 9.289], [7.698, 8.814, 9.202], [2.395, 0.167, 5.972], [5.416, 6.292, 13.94], [1.069, 1.468, 15.149], [8.362, 2.306, 6.664], [0.788, 6.096, 11.26], [4.749, 7.971, 5.255], [0.517, 7.113, 5.794], [4.431, 6.442, 5.64], [9.17, 9.275, 9.724], [0.293, 8.938, 7.792], [0.545, 0.588, 9.274], [5.069, 9.499, 5.714], [1.026, 4.703, 15.657], [2.981, 0.764, 17.924], [9.896, 6.09, 15.688], [2.826, 9.619, 21.72], [3.943, 7.87, 22.009], [5.308, 0.868, 23.481], [6.339, 4.774, 16.386], [2.824, 6.124, 21.72], [3.941, 0.869, 22.006], [9.404, 0.868, 19.781], [3.912, 4.395, 19.877], [6.607, 9.613, 23.109], [2.826, 2.621, 21.718], [9.094, 1.01, 16.084], [8.076, 6.116, 21.72], [5.352, 2.613, 21.522], [7.751, 0.863, 23.531], [1.548, 5.682, 18.229], [5.248, 2.828, 19.385], [1.358, 9.618, 23.113], [-0.148, 2.739, 16.132], [2.502, 4.371, 23.532], [2.641, 7.439, 12.276], [-0.741, 4.326, 19.856], [7.751, 4.362, 23.53], [3.941, 4.372, 22.006], [7.756, 7.865, 23.537], [6.603, 2.613, 23.107], [0.325, 9.688, 19.325], [3.995, 4.774, 12.292], [1.386, 9.994, 17.442], [1.355, 2.62, 23.108], [0.135, 6.225, 19.422], [0.059, 4.37, 23.482], [8.078, 9.613, 21.72], [8.176, 7.966, 18.092], [1.729, 3.691, 12.676], [9.195, 7.865, 22.012], [9.191, 4.365, 22.007], [0.106, 9.608, 21.529], [6.606, 6.114, 23.109], [7.33, 9.68, 19.138], [5.348, 9.459, 19.292], [2.507, 7.872, 23.539], [0.194, 2.45, 19.42], [1.306, 7.987, 19.343], [4.266, 7.849, 19.982], [4.424, 0.836, 19.712], [5.354, 9.611, 21.525], [5.314, 7.865, 23.483], [5.629, 3.483, 15.082], [1.528, 0.854, 19.596], [5.309, 4.368, 23.481], [1.355, 6.12, 23.112], [0.457, 7.661, 16.254], [0.102, 2.613, 21.524], [4.045, 2.629, 17.823], [8.061, 0.742, 17.883], [5.353, 6.115, 21.524], [3.772, 4.13, 15.104], [0.104, 6.114, 21.527], [4.082, 6.172, 17.527], [3.833, 9.392, 17.99], [2.502, 0.871, 23.531], [8.075, 2.612, 21.717], [6.24, 7.472, 18.33], [0.064, 7.864, 23.488], [0.06, 0.87, 23.482], [6.4, 4.641, 19.355], [5.003, 6.073, 19.334], [9.309, 7.862, 19.862], [9.192, 0.864, 22.007], [9.0, 4.226, 15.883], [0.031, 9.819, 15.758], [2.463, 5.559, 13.74], [9.41, 9.537, 17.749], [5.589, 7.08, 15.87], [6.892, 2.28, 18.436], [9.347, 2.572, 17.932], [2.374, 7.751, 17.382], [5.928, 1.539, 15.11], [5.236, 9.259, 15.056], [9.752, 4.217, 12.538], [2.776, 4.301, 17.107], [7.94, 4.269, 17.901], [6.236, 10.458, 17.137], [7.966, 7.402, 16.096], [3.729, 0.608, 16.076], [3.732, 2.504, 11.779], [8.675, 6.47, 11.74], [6.202, 3.926, 13.256], [1.332, 2.65, 17.662], [3.506, 9.113, 13.503]]}, "notes_on_the_results": {"known_limit": "Where our DFT code holds a lanthanide's 4f shell in the core, it uses pslibrary's PAW files with an added f projector. That projector was set by agreement with VASP, so a repeat in VASP isn't wholly independent. "}, "run_times": ["melt and quench of 2 cells with the learned potential PET-MAD, 64 runs (165 atoms): 2,097 to 5,542 s each on 4 vCPUs (AMD EPYC, Intel Xeon).", "r²SCAN relaxation in our DFT code, 128 runs (165 atoms): 341 to 6,477 s each on 16 vCPUs (AMD EPYC, Intel Xeon).", "HSE06 single point in our DFT code, 4 runs (165 atoms): 601 to 777 s each on 16 vCPUs (AMD EPYC)."]}